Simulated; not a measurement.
{"formula": "SrTeF6", "space_group": "C2/m", "property": "effective masses", "method": {"name": "r²SCAN without spin–orbit coupling or phonons, as the bare bands' conductivity masses, averaged over each edge's carriers at 300 K", "program": "The DFT code and BoltzTraP2 26.3.1", "known_error": "In our tests against HSE06 with spin–orbit coupling, r²SCAN's mean masses were 8% off for the electrons of 12 semiconductors and 13% off for the holes of nine, which were mostly too light."}, "notes": ["A carrier's mass is the harmonic mean over directions.", "The distance to the next band is the least at one k-point, among the states within 0.1 eV of the edge.", "Spin–orbit coupling on its heavy atoms can change the masses markedly.", "Coordinates of k are in the reciprocal axes of the conventional cell.", "The remaining notes are on the crystal's structure and ground state.", "The gap of a halide in r²SCAN is typically 25 to 35% too narrow, by our tests.", "With spin–orbit coupling a gap in r²SCAN is usually too narrow, so it needn't be nearer the real one than the gap without."], "structure": {"cell": {"a": 7.005, "b": 6.619, "c": 5.7, "beta": 108.72}, "sites": [["Sr", "2a", 0, 0, 0], ["Te", "2d", 0, 0.5, 0.5], ["F", "4i", 0.1978, 0, 0.4648], ["F", "8j", 0.0961, 0.298, 0.7971]], "relaxed_in": "r²SCAN", "starting_structure": "a calculated one from the Alexandria database"}, "values": {"electron_mass_mₑ": 2.9, "electron_masses_by_direction_mₑ": {"at 20° from the normal to the ab plane": 1.8, "along b": 2.7, "at 20° from a": 7.7}, "electron_density_of_states_mass_mₑ": 3.8, "effective_density_of_conduction_states_at_300_K_per_cm3": 1.8e+20, "conduction_bottom_at": "zone-boundary point k = (0, 0, 0.5)", "distance_to_the_next_conduction_band_eV": 0.33, "hole_mass_mₑ": 2.1, "hole_masses_by_direction_mₑ": {"at 13° from [101]": 1.3, "along [10−1]": 2.6, "along b": 3.4}, "hole_density_of_states_mass_mₑ": 3.4, "effective_density_of_valence_states_at_300_K_per_cm3": 1.6e+20, "valence_top_at": "near k = (0.49, 0, 0.3)", "distance_to_the_next_valence_band_eV": 2.56}, "ground_state": {"method": "r²SCAN", "program": "dft", "energy_above_hull_meV_per_atom": 137, "magnetic_order": "none"}, "run_times": {"this_property": ["r²SCAN single point with band energies, 2 runs (8 atoms, 75 k-points): 5 s (bands at 1 k-point) and 13 s (bands at 138 k-points) on 4 vCPUs (AMD EPYC).", "r²SCAN single point with band energies, 4 runs (8 atoms, 75 k-points): from 5 s (bands at 266 k-points) to 7 s (bands at 320 k-points) on 16 vCPUs (AMD EPYC), summing to 24 s.", "BoltzTraP2, band interpolation and Boltzmann transport (8 atoms, 3 bands, 653 irreducible k-points): 11 s on 4 vCPUs (AMD EPYC).", "Together these used 8.3 vCPU-minutes."]}}